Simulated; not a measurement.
{"formula": "Y2Ni5Si4", "space_group": "Fmmm", "property": "orbital make-up of the electronic states", "method": {"name": "r²SCAN, with Löwdin's projections of the states", "program": "our DFT code", "known_error": "In our tests on 61 crystals, our DFT code and VASP agreed within 0.05 eV on a centre and 1 point on a share nine times in ten, but another choice of orbitals often changes a share by 10 to 60% of itself, and typically moves a centre by 0.1 eV, or by 0.3 for an early metal's d and 0.7 for a metal's p."}, "notes": ["Our DFT code projects the states on free atoms' orbitals, made orthogonal by Löwdin's method, and our own script averages over energy, so counts and shares are approximate.", "A shell's centre is the mean energy of the middle 80% of its filled states, over all its element's atoms, and its marks are the means around their 10% and 90% points. Its count includes its share of the bonds, so a formally empty shell has one too.", "Energies are from the Fermi level, and states are counted down to −12 eV, or −17 for Y 4d and Si 3p. A shell may have gaps between its marks, so its centre is a mean and needn't be a level. Weight in a distant band can pull a mark far out, and the centre too.", "Densities of states are of both spins, and are converged to about 5%, except beside narrow peaks and in dips. Those at the Fermi level are averaged over about 0.1 eV, so beside a steep edge they take in its tail.", "The rest of the states lies in shells that aren't named, such as most elements' outer s, or in no orbital, as between the atoms. Most metals' empty p shells aren't projected on, so their neighbours' counts and shares take in part of that weight.", "The d shell of Y is wide enough to take in part of the neighbours' states, so its weight in the filled states and at the Fermi level can be too high."], "values": {"filled_shells": {"Y 4d": {"electrons_per_atom": 2.2, "centre_eV": -2.72, "lower_mark_eV": -7.9, "upper_mark_eV": -0.3}, "Ni 3d": {"electrons_per_atom": 8.9, "centre_eV": -2.46, "lower_mark_eV": -4.2, "upper_mark_eV": -1.1}, "Si 3p": {"electrons_per_atom": 3.1, "centre_eV": -3.94, "lower_mark_eV": -6.8, "upper_mark_eV": -0.9}}, "states_at_the_fermi_level_per_eV_per_atom": 0.62, "mean_states_per_eV_per_atom_in_ranges_from_the_fermi_level": {"−1.5 to 0 eV": 0.7, "−0.3 to 0 eV": 0.73, "0 to 0.3 eV": 0.55, "0 to 1.5 eV": 0.38}, "shares_at_the_fermi_level_percent": {"Ni 3d": 49, "Y 4d": 21, "Si 3p": 20, "the rest": 9}, "states_at_the_fermi_level_per_eV_per_atom_of_its_element": {"Y 4d": 0.74, "Ni 3d": 0.67, "Si 3p": 0.34}}, "structure": {"cell": {"a": 5.309, "b": 9.209, "c": 13.159}, "sites": [["Y", "8i", 0, 0, 0.3603], ["Ni", "4a", 0, 0, 0], ["Ni", "8e", 0.25, 0.25, 0], ["Ni", "8f", 0.25, 0.25, 0.25], ["Si", "16m", 0, 0.1512, 0.1317]], "relaxed_in": "r²SCAN", "starting_structure": "a calculated one from the Alexandria database"}, "ground_state": {"method": "r²SCAN", "program": "our DFT code", "energy_above_hull_meV_per_atom": 103, "magnetic_order": "none"}, "notes_on_the_results": {"notes": ["Within 1.5 eV of the Fermi level the density of states, per eV and atom and averaged over about 0.1 eV, is highest (1.58) at the lower end of that range. Within 1.5 eV of the Fermi level it is lowest (0.18) at the upper end of that range."]}, "run_times": {"this_property": ["Our DFT code, r²SCAN single point with density of states (11 atoms, 8×8×8 k-mesh, 15×15×15 k-mesh for the density of states): 26 s on 16 vCPUs (AMD EPYC)."]}}